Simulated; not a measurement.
{"formula": "Ba2HgS5", "space_group": "Pnma", "property": "relaxed structure and ground state", "method": {"name": "revPBE+D3", "program": "dft", "in_general": "The crystal is relaxed with density functional theory in a plane-wave PAW code, using revPBE+D3, with spin. That is revPBE, a GGA functional, with the D3(BJ) correction for dispersion forces. DFT starts from a learned potential's guess (PET-MAD or PET-OMat) where that lies near the starting structure, and from the starting structure too where the guess goes far. A few collinear magnetic orders are tried wherever a moment survives, and the relaxation keeps the starting symmetry unless such an order lowers it. All this is at 0 K, for perfectly ordered crystals, without zero-point energy, spin–orbit coupling or a Hubbard U."}, "structure": {"cell": {"a": 12.163, "b": 8.521, "c": 8.274}, "sites": [["Ba", "8d", 0.1879, 0.0071, 0.1441], ["Hg", "4c", 0.4919, 0.25, 0.9818], ["S", "4c", 0.1788, 0.25, 0.4452], ["S", "4c", 0.3037, 0.25, 0.9095], ["S", "4c", 0.4733, 0.25, 0.4317], ["S", "8d", 0.0678, 0.5469, 0.8026]], "relaxed_in": "revPBE+D3", "starting_structure": "a measured one from the Crystallography Open Database", "before_relaxation": {"space_group": "Pnma", "cell": {"a": 12.19, "b": 8.677, "c": 8.371}, "sites": [["Ba", "8d", 0.1895, 0.0067, 0.1435], ["Hg", "4c", 0.491, 0.25, 0.9878], ["S", "4c", 0.177, 0.25, 0.4436], ["S", "4c", 0.3062, 0.25, 0.9091], ["S", "4c", 0.4736, 0.25, 0.4327], ["S", "8d", 0.0674, 0.5513, 0.8046]]}}, "values": {"volume_Å3_per_atom": 26.79, "density_g_per_cm3": 4.92, "formation_energy_eV_per_atom": -1.257, "band_gap_eV": 1.68, "least_direct_gap_eV": 1.68, "magnetic_order": "none"}, "measured": ["Measured at an unlisted temperature: a = 12.190 Å, b = 8.677 Å and c = 8.371 Å (Islam et al., Inorganic Chemistry, 2014; COD 4338118). The relaxed volume is 3.1% smaller. In the measured cell, the relaxed fractional coordinates put every atom within 0.06 Å of its measured place."], "notes_on_the_results": {"notes": ["Relaxed Ba₂HgS₅: space group Pnma, 32 atoms in the primitive cell, 26.79 Å³ per atom, 4.92 g/cm³", "Neighbours: Ba has 9 S at 3.10 to 3.43 Å. Hg has 4 S (1 at 2.35, 1 at 2.37 and 2 at 3.25 Å, the nearest two 180° apart) [HgS₄, with angles of 64, 89, 90 and 180°; 2 more S at 3.58 Å]. S1 has 1 Hg at 2.35 Å and 4 Ba (2 at 3.18 and 2 at 3.24 Å). S2 has 1 Hg at 2.37 Å and 4 Ba (2 at 3.10 and 2 at 3.17 Å). S3 has 2 S at 2.09 Å (111° apart) and 4 Ba (2 at 3.39 and 2 at 3.43 Å). S4 has 1 S at 2.09 Å, 3 Ba (1 at 3.16, 1 at 3.21 and 1 at 3.26 Å) and 1 Hg at 3.25 Å.", "Formation energy: −1.257 eV per atom, from bcc Ba (space group Im-3m), bcc Hg (space group Im-3m; revPBE+D3 puts this form 12 meV per atom lower than α-Hg) and orthorhombic S₈ (space group Fddd).", "Magnetism: no moments survive from a start with parallel spins.", "Band gap (revPBE+D3): 1.68 eV, direct, at a point near k = (0, 0, 0.42). Here k is in the reciprocal axes of the conventional cell."]}, "run_times": {"this_calculation": ["The learned potential PET-MAD, first guess at the structure, which DFT may not use (32 atoms): 11 s on 4 vCPUs (AMD EPYC).", "revPBE+D3 single point (32 atoms, 18 k-points, spin-polarised): 90 s on 4 vCPUs (Intel Xeon).", "revPBE+D3 single point (32 atoms, 75 k-points): 12 s on 16 vCPUs (AMD EPYC).", "revPBE+D3 relaxation (32 atoms, 18 k-points, 6 steps): 13 s on 16 vCPUs (AMD EPYC).", "revPBE+D3 single point with band energies, 2 runs (32 atoms, 18 k-points): 19 s (bands at 10 k-points) and 25 s (bands at 48 k-points) on 16 vCPUs.", "revPBE+D3 single point with band energies (32 atoms, 18 k-points, bands at 7 k-points): 27 s on 4 vCPUs (Intel Xeon).", "s-dftd3, D3 dispersion energies at several volumes (32 atoms): 1 s on 4 vCPUs (AMD EPYC).", "Together these used 27 vCPU-minutes."]}}